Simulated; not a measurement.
{"material": "Cr in Ru", "family": "solutes and basal stacking faults in ruthenium and titanium", "design": {"metal": "Ru", "solute": "Cr"}, "subject": "A solute's effect on the basal stacking fault I₂ of an hcp metal", "method": "The DFT code: r²SCAN with PAW at 420 eV and Gaussian smearing of 0.2 eV, extrapolated to none. Periodic stacks of six basal layers of four atoms, with and without the intrinsic fault I₂, have their atoms relaxed in a fixed cell, on a mesh of 17×17×6 k-points in Ru and 15×15×6 in Ti. A solute's volume comes from the stress in a crystal of 96 atoms, which the learned potential PET-OMat (for Ru) or PET-MAD (for Ti) relaxes first. V, Cr, Mn, Fe and Co are given a starting spin. If that potential finds that a rattle lowers any stack with the solute, all four start from its rattled minima, on a coarser mesh.", "check_against_measurements": {"summary": "No measured slope was found for any hcp metal, so the checks are on others. Five solutes' slopes in Cu and Ag were off by 60% of their size, and the ratio between two pure fcc metals' faults by about 30%. A sixth slope, of Mg in Al (Kritzinger 1967), whose measured change is within its own error, was missed by 36 mJ/m² for each at.%. The one hcp metal with a measured fault, Co, came out with the wrong sign (−75 mJ/m², against 27, Korner 1983), and so isn't offered.", "properties": {"slope of the stacking-fault energy": {"bar": "unchecked", "least_change_taken_as_resolved": "20 mJ/m² per at.%"}}}, "limits": "All is at 0 K. The solute takes the place of a metal atom and lies at random, so it doesn't gather at the fault, and whether it would dissolve or precipitate isn't tested. Each solute has six images of itself two bond lengths away in its layer, with their spins parallel, and the slope is that between 0 and 4.2 at.%. A solute with spin starts from one state in each cell, and no lower one is sought.", "values": [{"property": "volume that one dissolved atom adds", "value": -0.998, "unit": "Å³"}, {"property": "stacking-fault energy of the pure metal", "value": 702.062, "unit": "mJ/m²"}, {"property": "slope of the stacking-fault energy", "value": -9.797, "unit": "mJ/m² per at.%"}], "report": "Ru is hcp here, with a = 2.704 Å, c = 4.262 Å and a bulk modulus of 339 GPa.\nIn the grain, Cr (in place of one Ru, 12 neighbours at 2.63–2.70 Å and the next at 3.78, +1.9 µB) changes the volume by -1.00 Å³, or -7% of one Ru atom's. The learned potential PET-OMat relaxed that cell, and r²SCAN relaxed it further.\nAt 0 K, the intrinsic stacking fault of pure Ru costs 702.1 mJ/m². With Cr as a quarter of the first, second or third layer from the fault, it costs 615.9, 668.1 or 699.7. Their mean, 661.2, stands for a random solution of 4.2 at.%, at that solution's own volume, so each at.% changes the fault's energy by -9.80 mJ/m².\nCr started with a spin, and keeps 2.1 µB with no fault, and 2.4, 2.1 and 2.0 µB with one.", "cells": [{"cell": "clean grain", "k_mesh": [5, 5, 5], "energy_eV": -565507.420461315, "stress_GPa": [[-0.1759, 0.0, -0.0], [0.0, -0.1759, -0.0], [-0.0, -0.0, -0.1115]], "total_site_moment_bohr_magnetons": 0.0, "start_made_by": "the ideal lattice", "start_angstrom": {"symbols": ["Ru", "Ru", "Ru", "Ru", "Ru", "Ru", "Ru", "Ru", "Ru", "Ru", "Ru", "Ru", "Ru", "Ru", "Ru", "Ru", "Ru", "Ru", "Ru", "Ru", "Ru", "Ru", "Ru", "Ru", "Ru", "Ru", "Ru", "Ru", "Ru", "Ru", "Ru", "Ru", "Ru", "Ru", "Ru", "Ru", "Ru", "Ru", "Ru", "Ru", "Ru", "Ru", "Ru", "Ru", "Ru", "Ru", "Ru", "Ru", "Ru", "Ru", "Ru", "Ru", "Ru", "Ru", "Ru", "Ru", "Ru", "Ru", "Ru", "Ru", "Ru", "Ru", "Ru", "Ru", "Ru", "Ru", "Ru", "Ru", "Ru", "Ru", "Ru", "Ru", "Ru", "Ru", "Ru", "Ru", "Ru", "Ru", "Ru", "Ru", "Ru", "Ru", "Ru", "Ru", "Ru", "Ru", "Ru", "Ru", "Ru", "Ru", "Ru", "Ru", "Ru", "Ru", "Ru", "Ru"], "cell": [[10.8148, 0.0, 0.0], [-5.4074, 9.365892, 0.0], [0.0, 0.0, 12.7848]], "positions": [[0.0, 0.0, 0.0], [0.0, 1.560982, 2.1308], [0.0, 0.0, 4.2616], [0.0, 1.560982, 6.3924], [0.0, 0.0, 8.5232], [0.0, 1.560982, 10.654], [-1.35185, 2.341473, 0.0], [-1.35185, 3.902455, 2.1308], [-1.35185, 2.341473, 4.2616], [-1.35185, 3.902455, 6.3924], [-1.35185, 2.341473, 8.5232], [-1.35185, 3.902455, 10.654], [-2.7037, 4.682946, 0.0], [-2.7037, 6.243928, 2.1308], [-2.7037, 4.682946, 4.2616], [-2.7037, 6.243928, 6.3924], [-2.7037, 4.682946, 8.5232], [-2.7037, 6.243928, 10.654], [-4.05555, 7.024419, 0.0], [-4.05555, 8.585401, 2.1308], [-4.05555, 7.024419, 4.2616], [-4.05555, 8.585401, 6.3924], [-4.05555, 7.024419, 8.5232], [-4.05555, 8.585401, 10.654], [2.7037, 0.0, 0.0], [2.7037, 1.560982, 2.1308], [2.7037, 0.0, 4.2616], [2.7037, 1.560982, 6.3924], [2.7037, 0.0, 8.5232], [2.7037, 1.560982, 10.654], [1.35185, 2.341473, 0.0], [1.35185, 3.902455, 2.1308], [1.35185, 2.341473, 4.2616], [1.35185, 3.902455, 6.3924], [1.35185, 2.341473, 8.5232], [1.35185, 3.902455, 10.654], [0.0, 4.682946, 0.0], [0.0, 6.243928, 2.1308], [0.0, 4.682946, 4.2616], [0.0, 6.243928, 6.3924], [0.0, 4.682946, 8.5232], [0.0, 6.243928, 10.654], [-1.35185, 7.024419, 0.0], [-1.35185, 8.585401, 2.1308], [-1.35185, 7.024419, 4.2616], [-1.35185, 8.585401, 6.3924], [-1.35185, 7.024419, 8.5232], [-1.35185, 8.585401, 10.654], [5.4074, 0.0, 0.0], [5.4074, 1.560982, 2.1308], [5.4074, 0.0, 4.2616], [5.4074, 1.560982, 6.3924], [5.4074, 0.0, 8.5232], [5.4074, 1.560982, 10.654], [4.05555, 2.341473, 0.0], [4.05555, 3.902455, 2.1308], [4.05555, 2.341473, 4.2616], [4.05555, 3.902455, 6.3924], [4.05555, 2.341473, 8.5232], [4.05555, 3.902455, 10.654], [2.7037, 4.682946, 0.0], [2.7037, 6.243928, 2.1308], [2.7037, 4.682946, 4.2616], [2.7037, 6.243928, 6.3924], [2.7037, 4.682946, 8.5232], [2.7037, 6.243928, 10.654], [1.35185, 7.024419, 0.0], [1.35185, 8.585401, 2.1308], [1.35185, 7.024419, 4.2616], [1.35185, 8.585401, 6.3924], [1.35185, 7.024419, 8.5232], [1.35185, 8.585401, 10.654], [8.1111, 0.0, 0.0], [8.1111, 1.560982, 2.1308], [8.1111, 0.0, 4.2616], [8.1111, 1.560982, 6.3924], [8.1111, 0.0, 8.5232], [8.1111, 1.560982, 10.654], [6.75925, 2.341473, 0.0], [6.75925, 3.902455, 2.1308], [6.75925, 2.341473, 4.2616], [6.75925, 3.902455, 6.3924], [6.75925, 2.341473, 8.5232], [6.75925, 3.902455, 10.654], [5.4074, 4.682946, 0.0], [5.4074, 6.243928, 2.1308], [5.4074, 4.682946, 4.2616], [5.4074, 6.243928, 6.3924], [5.4074, 4.682946, 8.5232], [5.4074, 6.243928, 10.654], [4.05555, 7.024419, 0.0], [4.05555, 8.585401, 2.1308], [4.05555, 7.024419, 4.2616], [4.05555, 8.585401, 6.3924], [4.05555, 7.024419, 8.5232], [4.05555, 8.585401, 10.654]]}, "relaxed_by_dft_angstrom": {"symbols": ["Ru", "Ru", "Ru", "Ru", "Ru", "Ru", "Ru", "Ru", "Ru", "Ru", "Ru", "Ru", "Ru", "Ru", "Ru", "Ru", "Ru", "Ru", "Ru", "Ru", "Ru", "Ru", "Ru", "Ru", "Ru", "Ru", "Ru", "Ru", "Ru", "Ru", "Ru", "Ru", "Ru", "Ru", "Ru", "Ru", "Ru", "Ru", "Ru", "Ru", "Ru", "Ru", "Ru", "Ru", "Ru", "Ru", "Ru", "Ru", "Ru", "Ru", "Ru", "Ru", "Ru", "Ru", "Ru", "Ru", "Ru", "Ru", "Ru", "Ru", "Ru", "Ru", "Ru", "Ru", "Ru", "Ru", "Ru", "Ru", "Ru", "Ru", "Ru", "Ru", "Ru", "Ru", "Ru", "Ru", "Ru", "Ru", "Ru", "Ru", "Ru", "Ru", "Ru", "Ru", "Ru", "Ru", "Ru", "Ru", "Ru", "Ru", "Ru", "Ru", "Ru", "Ru", "Ru", "Ru"], "cell": [[10.8148, 0.0, 0.0], [-5.4074, 9.365892, 0.0], [0.0, 0.0, 12.7848]], "positions": [[-0.0, -0.0, -0.0], [0.0, 1.560982, 2.1308], [-0.0, -0.0, 4.2616], [0.0, 1.560982, 6.3924], [-0.0, -0.0, 8.5232], [0.0, 1.560982, 10.654], [-1.35185, 2.341473, -0.0], [-1.35185, 3.902455, 2.1308], [-1.35185, 2.341473, 4.2616], [-1.35185, 3.902455, 6.3924], [-1.35185, 2.341473, 8.5232], [-1.35185, 3.902455, 10.654], [-2.7037, 4.682946, -0.0], [-2.7037, 6.243928, 2.1308], [-2.7037, 4.682946, 4.2616], [-2.7037, 6.243928, 6.3924], [-2.7037, 4.682946, 8.5232], [-2.7037, 6.243928, 10.654], [-4.05555, 7.024419, -0.0], [-4.05555, 8.585401, 2.1308], [-4.05555, 7.024419, 4.2616], [-4.05555, 8.585401, 6.3924], [-4.05555, 7.024419, 8.5232], [-4.05555, 8.585401, 10.654], [2.7037, -0.0, -0.0], [2.7037, 1.560982, 2.1308], [2.7037, -0.0, 4.2616], [2.7037, 1.560982, 6.3924], [2.7037, -0.0, 8.5232], [2.7037, 1.560982, 10.654], [1.35185, 2.341473, -0.0], [1.35185, 3.902455, 2.1308], [1.35185, 2.341473, 4.2616], [1.35185, 3.902455, 6.3924], [1.35185, 2.341473, 8.5232], [1.35185, 3.902455, 10.654], [-0.0, 4.682946, -0.0], [0.0, 6.243928, 2.1308], [-0.0, 4.682946, 4.2616], [0.0, 6.243928, 6.3924], [-0.0, 4.682946, 8.5232], [0.0, 6.243928, 10.654], [-1.35185, 7.024419, -0.0], [-1.35185, 8.585401, 2.1308], [-1.35185, 7.024419, 4.2616], [-1.35185, 8.585401, 6.3924], [-1.35185, 7.024419, 8.5232], [-1.35185, 8.585401, 10.654], [5.4074, -0.0, -0.0], [5.4074, 1.560982, 2.1308], [5.4074, -0.0, 4.2616], [5.4074, 1.560982, 6.3924], [5.4074, -0.0, 8.5232], [5.4074, 1.560982, 10.654], [4.05555, 2.341473, -0.0], [4.05555, 3.902455, 2.1308], [4.05555, 2.341473, 4.2616], [4.05555, 3.902455, 6.3924], [4.05555, 2.341473, 8.5232], [4.05555, 3.902455, 10.654], [2.7037, 4.682946, -0.0], [2.7037, 6.243928, 2.1308], [2.7037, 4.682946, 4.2616], [2.7037, 6.243928, 6.3924], [2.7037, 4.682946, 8.5232], [2.7037, 6.243928, 10.654], [1.35185, 7.024419, -0.0], [1.35185, 8.585401, 2.1308], [1.35185, 7.024419, 4.2616], [1.35185, 8.585401, 6.3924], [1.35185, 7.024419, 8.5232], [1.35185, 8.585401, 10.654], [8.1111, -0.0, -0.0], [8.1111, 1.560982, 2.1308], [8.1111, -0.0, 4.2616], [8.1111, 1.560982, 6.3924], [8.1111, -0.0, 8.5232], [8.1111, 1.560982, 10.654], [6.75925, 2.341473, -0.0], [6.75925, 3.902455, 2.1308], [6.75925, 2.341473, 4.2616], [6.75925, 3.902455, 6.3924], [6.75925, 2.341473, 8.5232], [6.75925, 3.902455, 10.654], [5.4074, 4.682946, -0.0], [5.4074, 6.243928, 2.1308], [5.4074, 4.682946, 4.2616], [5.4074, 6.243928, 6.3924], [5.4074, 4.682946, 8.5232], [5.4074, 6.243928, 10.654], [4.05555, 7.024419, -0.0], [4.05555, 8.585401, 2.1308], [4.05555, 7.024419, 4.2616], [4.05555, 8.585401, 6.3924], [4.05555, 7.024419, 8.5232], [4.05555, 8.585401, 10.654]]}}, {"cell": "grain with one Cr", "site": "in place of one Ru, 12 neighbours at 2.63–2.70 Å and the next at 3.78, +1.9 µB", "energy_from_the_grain_eV": 0.0, "dft_version": "0.2.0", "k_mesh": [5, 5, 5], "energy_eV": -562999.2751405877, "stress_GPa": [[0.1016, -0.0, -0.0], [-0.0, 0.1016, -0.0], [-0.0, -0.0, 0.1167]], "total_site_moment_bohr_magnetons": 0.7, "start_made_by": "relaxation in the learned potential PET-OMat", "start_angstrom": {"symbols": ["Cr", "Ru", "Ru", "Ru", "Ru", "Ru", "Ru", "Ru", "Ru", "Ru", "Ru", "Ru", "Ru", "Ru", "Ru", "Ru", "Ru", "Ru", "Ru", "Ru", "Ru", "Ru", "Ru", "Ru", "Ru", "Ru", "Ru", "Ru", "Ru", "Ru", "Ru", "Ru", "Ru", "Ru", "Ru", "Ru", "Ru", "Ru", "Ru", "Ru", "Ru", "Ru", "Ru", "Ru", "Ru", "Ru", "Ru", "Ru", "Ru", "Ru", "Ru", "Ru", "Ru", "Ru", "Ru", "Ru", "Ru", "Ru", "Ru", "Ru", "Ru", "Ru", "Ru", "Ru", "Ru", "Ru", "Ru", "Ru", "Ru", "Ru", "Ru", "Ru", "Ru", "Ru", "Ru", "Ru", "Ru", "Ru", "Ru", "Ru", "Ru", "Ru", "Ru", "Ru", "Ru", "Ru", "Ru", "Ru", "Ru", "Ru", "Ru", "Ru", "Ru", "Ru", "Ru", "Ru"], "cell": [[10.8148, 0.0, 0.0], [-5.4074, 9.365892, 0.0], [0.0, 0.0, 12.7848]], "positions": [[0.000944, 0.003896, 0.004883], [0.000944, 1.548548, 2.114153], [0.000944, 0.003896, 4.254782], [0.000944, 1.561713, 6.397283], [0.000944, 0.003896, 8.539784], [0.000944, 1.548548, 10.680413], [-1.35013, 2.329151, 0.004883], [-1.35012, 3.904644, 2.133562], [-1.350073, 2.343767, 4.267365], [-1.351128, 3.906622, 6.397283], [-1.350073, 2.343767, 8.527201], [-1.35012, 3.904644, 10.661004], [-2.703441, 4.686447, 0.004883], [-2.703842, 6.249359, 2.133562], [-2.702849, 4.686789, 4.264733], [-2.702632, 6.247497, 6.397283], [-2.702849, 4.686789, 8.529833], [-2.703842, 6.249359, 10.661004], [-4.068264, 7.037096, 0.004883], [-4.068748, 8.597463, 2.114153], [-4.055577, 7.029837, 4.267365], [-4.057347, 8.59088, 6.397283], [-4.055577, 7.029837, 8.527201], [-4.068748, 8.597463, 10.680413], [2.690211, 0.011334, 0.004883], [2.703333, 1.564122, 2.135368], [2.70284, 0.003976, 4.267365], [2.703417, 1.56417, 6.397283], [2.70284, 0.003976, 8.527201], [2.703333, 1.564122, 10.659198], [1.352018, 2.329151, 0.004883], [1.352008, 3.904644, 2.133562], [1.351962, 2.343767, 4.267365], [1.353016, 3.906622, 6.397283], [1.351962, 2.343767, 8.527201], [1.352008, 3.904644, 10.661004], [0.000944, 4.687253, 0.004883], [0.000944, 6.247824, 2.135435], [0.000944, 4.685414, 4.265813], [0.000944, 6.247824, 6.397283], [0.000944, 4.685414, 8.528753], [0.000944, 6.247824, 10.659131], [-1.35055, 7.02811, 0.004883], [-1.352778, 8.589471, 2.133562], [-1.352143, 7.02903, 4.265813], [-1.350561, 8.589354, 6.397283], [-1.352143, 7.02903, 8.528753], [-1.352778, 8.589471, 10.661004], [5.408344, 0.004688, 0.004883], [5.408344, 1.564185, 2.13396], [5.408344, 0.004004, 4.264733], [5.408344, 1.564263, 6.397283], [5.408344, 0.004004, 8.529833], [5.408344, 1.564185, 10.660606], [4.054802, 2.344393, 0.004883], [4.055894, 3.906698, 2.13396], [4.056568, 2.345412, 4.265852], [4.055961, 3.906659, 6.397283], [4.056568, 2.345412, 8.528714], [4.055894, 3.906698, 10.660606], [2.705329, 4.686447, 0.004883], [2.70573, 6.249359, 2.133562], [2.704737, 4.686789, 4.264733], [2.70452, 6.247497, 6.397283], [2.704737, 4.686789, 8.529833], [2.70573, 6.249359, 10.661004], [1.352438, 7.02811, 0.004883], [1.354666, 8.589471, 2.133562], [1.354031, 7.02903, 4.265813], [1.352449, 8.589354, 6.397283], [1.354031, 7.02903, 8.528753], [1.354666, 8.589471, 10.661004], [8.126477, 0.011334, 0.004883], [8.113355, 1.564122, 2.135368], [8.113848, 0.003976, 4.267365], [8.113271, 1.56417, 6.397283], [8.113848, 0.003976, 8.527201], [8.113355, 1.564122, 10.659198], [6.761886, 2.344393, 0.004883], [6.760794, 3.906698, 2.13396], [6.76012, 2.345412, 4.265852], [6.760727, 3.906659, 6.397283], [6.76012, 2.345412, 8.528714], [6.760794, 3.906698, 10.660606], [5.408344, 4.688796, 0.004883], [5.408344, 6.249338, 2.135368], [5.408344, 4.686757, 4.265852], [5.408344, 6.249241, 6.397283], [5.408344, 4.686757, 8.528714], [5.408344, 6.249338, 10.659198], [4.070152, 7.037096, 0.004883], [4.070636, 8.597463, 2.114153], [4.057465, 7.029837, 4.267365], [4.059235, 8.59088, 6.397283], [4.057465, 7.029837, 8.527201], [4.070636, 8.597463, 10.680413]]}, "relaxed_by_dft_angstrom": {"symbols": ["Cr", "Ru", "Ru", "Ru", "Ru", "Ru", "Ru", "Ru", "Ru", "Ru", "Ru", "Ru", "Ru", "Ru", "Ru", "Ru", "Ru", "Ru", "Ru", "Ru", "Ru", "Ru", "Ru", "Ru", "Ru", "Ru", "Ru", "Ru", "Ru", "Ru", "Ru", "Ru", "Ru", "Ru", "Ru", "Ru", "Ru", "Ru", "Ru", "Ru", "Ru", "Ru", "Ru", "Ru", "Ru", "Ru", "Ru", "Ru", "Ru", "Ru", "Ru", "Ru", "Ru", "Ru", "Ru", "Ru", "Ru", "Ru", "Ru", "Ru", "Ru", "Ru", "Ru", "Ru", "Ru", "Ru", "Ru", "Ru", "Ru", "Ru", "Ru", "Ru", "Ru", "Ru", "Ru", "Ru", "Ru", "Ru", "Ru", "Ru", "Ru", "Ru", "Ru", "Ru", "Ru", "Ru", "Ru", "Ru", "Ru", "Ru", "Ru", "Ru", "Ru", "Ru", "Ru", "Ru"], "cell": [[10.8148, 0.0, 0.0], [-5.4074, 9.365892, 0.0], [0.0, 0.0, 12.7848]], "positions": [[0.000944, 0.003896, 0.004883], [0.000944, 1.555964, 2.126732], [0.000944, 0.003896, 4.25935], [0.000944, 1.563703, 6.397283], [0.000944, 0.003896, 8.535216], [0.000944, 1.555964, 10.667834], [-1.352195, 2.337948, 0.004883], [-1.350515, 3.905667, 2.135527], [-1.352269, 2.343694, 4.267959], [-1.351192, 3.906843, 6.397283], [-1.352269, 2.343694, 8.526607], [-1.350515, 3.905667, 10.659039], [-2.702766, 4.686837, 0.004883], [-2.703153, 6.248505, 2.135527], [-2.702966, 4.686721, 4.267334], [-2.702473, 6.24733, 6.397283], [-2.702966, 4.686721, 8.527232], [-2.703153, 6.248505, 10.659039], [-4.061678, 7.03091, 0.004883], [-4.062326, 8.593754, 2.126732], [-4.056739, 7.027973, 4.267959], [-4.055624, 8.589885, 6.397283], [-4.056739, 7.027973, 8.526607], [-4.062326, 8.593754, 10.667834], [2.698861, 0.008724, 0.004883], [2.702893, 1.563867, 2.133476], [2.703874, 0.005915, 4.267959], [2.703241, 1.564068, 6.397283], [2.703874, 0.005915, 8.526607], [2.702893, 1.563867, 10.66109], [1.354084, 2.337948, 0.004883], [1.352403, 3.905667, 2.135527], [1.354157, 2.343694, 4.267959], [1.35308, 3.906843, 6.397283], [1.354157, 2.343694, 8.526607], [1.352403, 3.905667, 10.659039], [0.000944, 4.686948, 0.004883], [0.000944, 6.247824, 2.136183], [0.000944, 4.68682, 4.266922], [0.000944, 6.247824, 6.397283], [0.000944, 4.68682, 8.527644], [0.000944, 6.247824, 10.658383], [-1.350815, 7.028263, 0.004883], [-1.351694, 8.589301, 2.135527], [-1.350925, 7.028327, 4.266922], [-1.350337, 8.589299, 6.397283], [-1.350925, 7.028327, 8.527644], [-1.351694, 8.589301, 10.659039], [5.408344, 0.003908, 0.004883], [5.408344, 1.564452, 2.136168], [5.408344, 0.004139, 4.267334], [5.408344, 1.56492, 6.397283], [5.408344, 0.004139, 8.527232], [5.408344, 1.564452, 10.658398], [4.055018, 2.344517, 0.004883], [4.056125, 3.906564, 2.136168], [4.055794, 2.344965, 4.265707], [4.05653, 3.90633, 6.397283], [4.055794, 2.344965, 8.528859], [4.056125, 3.906564, 10.658398], [2.704654, 4.686837, 0.004883], [2.705041, 6.248505, 2.135527], [2.704854, 4.686721, 4.267334], [2.704361, 6.24733, 6.397283], [2.704854, 4.686721, 8.527232], [2.705041, 6.248505, 10.659039], [1.352703, 7.028263, 0.004883], [1.353582, 8.589301, 2.135527], [1.352813, 7.028327, 4.266922], [1.352225, 8.589299, 6.397283], [1.352813, 7.028327, 8.527644], [1.353582, 8.589301, 10.659039], [8.117827, 0.008724, 0.004883], [8.113795, 1.563867, 2.133476], [8.112814, 0.005915, 4.267959], [8.113447, 1.564068, 6.397283], [8.112814, 0.005915, 8.526607], [8.113795, 1.563867, 10.66109], [6.76167, 2.344517, 0.004883], [6.760563, 3.906564, 2.136168], [6.760894, 2.344965, 4.265707], [6.760158, 3.90633, 6.397283], [6.760894, 2.344965, 8.528859], [6.760563, 3.906564, 10.658398], [5.408344, 4.688547, 0.004883], [5.408344, 6.249846, 2.133476], [5.408344, 4.68765, 4.265707], [5.408344, 6.249445, 6.397283], [5.408344, 4.68765, 8.528859], [5.408344, 6.249846, 10.66109], [4.063566, 7.03091, 0.004883], [4.064214, 8.593754, 2.126732], [4.058627, 7.027973, 4.267959], [4.057512, 8.589885, 6.397283], [4.058627, 7.027973, 8.526607], [4.064214, 8.593754, 10.667834]]}}, {"cell": "close-packed stack, pure, with no fault", "k_mesh": [17, 17, 6], "energy_eV": -141376.86864928063, "stress_GPa": [[-0.0061, -0.0, -0.0], [-0.0, -0.0061, 0.0], [-0.0, 0.0, -0.0593]], "total_site_moment_bohr_magnetons": 0.0, "start_made_by": "the ideal lattice", "start_angstrom": {"symbols": ["Ru", "Ru", "Ru", "Ru", "Ru", "Ru", "Ru", "Ru", "Ru", "Ru", "Ru", "Ru", "Ru", "Ru", "Ru", "Ru", "Ru", "Ru", "Ru", "Ru", "Ru", "Ru", "Ru", "Ru"], "cell": [[5.408, 0.0, 0.0], [2.704, 4.683465, 0.0], [0.0, 0.0, 12.786]], "positions": [[0.0, 0.0, 0.0], [6.76, 3.902888, 2.131], [1.352, 2.341733, 0.0], [5.408, 1.561155, 2.131], [2.704, 0.0, 0.0], [4.056, 3.902888, 2.131], [4.056, 2.341733, 0.0], [2.704, 1.561155, 2.131], [0.0, 0.0, 4.262], [6.76, 3.902888, 6.393], [1.352, 2.341733, 4.262], [5.408, 1.561155, 6.393], [2.704, 0.0, 4.262], [4.056, 3.902888, 6.393], [4.056, 2.341733, 4.262], [2.704, 1.561155, 6.393], [0.0, 0.0, 8.524], [6.76, 3.902888, 10.655], [1.352, 2.341733, 8.524], [5.408, 1.561155, 10.655], [2.704, 0.0, 8.524], [4.056, 3.902888, 10.655], [4.056, 2.341733, 8.524], [2.704, 1.561155, 10.655]]}, "relaxed_by_dft_angstrom": {"symbols": ["Ru", "Ru", "Ru", "Ru", "Ru", "Ru", "Ru", "Ru", "Ru", "Ru", "Ru", "Ru", "Ru", "Ru", "Ru", "Ru", "Ru", "Ru", "Ru", "Ru", "Ru", "Ru", "Ru", "Ru"], "cell": [[5.408, 0.0, 0.0], [2.704, 4.683465, 0.0], [0.0, 0.0, 12.786]], "positions": [[-0.0, 0.0, -0.0], [6.76, 3.902888, 2.131], [1.352, 2.341733, -0.0], [5.408, 1.561155, 2.131], [2.704, 0.0, -0.0], [4.056, 3.902888, 2.131], [4.056, 2.341733, -0.0], [2.704, 1.561155, 2.131], [-0.0, 0.0, 4.262], [6.76, 3.902888, 6.393], [1.352, 2.341733, 4.262], [5.408, 1.561155, 6.393], [2.704, 0.0, 4.262], [4.056, 3.902888, 6.393], [4.056, 2.341733, 4.262], [2.704, 1.561155, 6.393], [-0.0, 0.0, 8.524], [6.76, 3.902888, 10.655], [1.352, 2.341733, 8.524], [5.408, 1.561155, 10.655], [2.704, 0.0, 8.524], [4.056, 3.902888, 10.655], [4.056, 2.341733, 8.524], [2.704, 1.561155, 10.655]]}}, {"cell": "close-packed stack, pure, with a fault", "k_mesh": [17, 17, 6], "energy_eV": -141375.7587891387, "stress_GPa": [[0.8181, -0.0008, 0.0001], [-0.0008, 0.8171, -0.0001], [0.0001, -0.0001, -4.6224]], "total_site_moment_bohr_magnetons": 0.0, "start_made_by": "the ideal lattice", "start_angstrom": {"symbols": ["Ru", "Ru", "Ru", "Ru", "Ru", "Ru", "Ru", "Ru", "Ru", "Ru", "Ru", "Ru", "Ru", "Ru", "Ru", "Ru", "Ru", "Ru", "Ru", "Ru", "Ru", "Ru", "Ru", "Ru"], "cell": [[5.408, 0.0, 0.0], [2.704, 4.683465, 0.0], [-1.352, 0.780578, 12.786]], "positions": [[0.0, 0.0, 0.0], [6.76, 3.902888, 2.131], [1.352, 2.341733, 0.0], [5.408, 1.561155, 2.131], [2.704, 0.0, 0.0], [4.056, 3.902888, 2.131], [4.056, 2.341733, 0.0], [2.704, 1.561155, 2.131], [2.704, 4.683465, 4.262], [1.352, 3.902888, 6.393], [1.352, 2.341733, 4.262], [0.0, 1.561155, 6.393], [5.408, 4.683465, 4.262], [4.056, 3.902888, 6.393], [4.056, 2.341733, 4.262], [2.704, 1.561155, 6.393], [2.704, 4.683465, 8.524], [1.352, 3.902888, 10.655], [1.352, 2.341733, 8.524], [0.0, 1.561155, 10.655], [5.408, 4.683465, 8.524], [4.056, 3.902888, 10.655], [4.056, 2.341733, 8.524], [2.704, 1.561155, 10.655]]}, "relaxed_by_dft_angstrom": {"symbols": ["Ru", "Ru", "Ru", "Ru", "Ru", "Ru", "Ru", "Ru", "Ru", "Ru", "Ru", "Ru", "Ru", "Ru", "Ru", "Ru", "Ru", "Ru", "Ru", "Ru", "Ru", "Ru", "Ru", "Ru"], "cell": [[5.408, 0.0, 0.0], [2.704, 4.683465, 0.0], [-1.352, 0.780578, 12.786]], "positions": [[3.4e-05, -2e-05, 0.042559], [6.760016, 3.902878, 2.158645], [1.352034, 2.341713, 0.042559], [5.408016, 1.561146, 2.158645], [2.704034, -2e-05, 0.042559], [4.056016, 3.902878, 2.158645], [4.056034, 2.341713, 0.042559], [2.704016, 1.561146, 2.158645], [2.704011, 4.683459, 4.260442], [1.351989, 3.902894, 6.394558], [1.352011, 2.341726, 4.260442], [-1.1e-05, 1.561162, 6.394558], [5.408011, 4.683459, 4.260442], [4.055989, 3.902894, 6.394558], [4.056011, 2.341726, 4.260442], [2.703989, 1.561162, 6.394558], [2.703984, 4.683475, 8.496355], [1.351966, 3.902908, 10.612441], [1.351984, 2.341742, 8.496355], [-3.4e-05, 1.561175, 10.612441], [5.407984, 4.683475, 8.496355], [4.055966, 3.902908, 10.612441], [4.055984, 2.341742, 8.496355], [2.703966, 1.561175, 10.612441]]}}, {"cell": "close-packed stack, one Cr, with no fault", "dft_version": "0.2.0", "k_mesh": [17, 17, 6], "energy_eV": -138868.76165254036, "stress_GPa": [[-0.1673, -0.0, -0.0], [-0.0, -0.1673, -0.0], [-0.0, -0.0, -0.857]], "total_site_moment_bohr_magnetons": 0.61, "start_made_by": "the ideal lattice", "start_angstrom": {"symbols": ["Cr", "Ru", "Ru", "Ru", "Ru", "Ru", "Ru", "Ru", "Ru", "Ru", "Ru", "Ru", "Ru", "Ru", "Ru", "Ru", "Ru", "Ru", "Ru", "Ru", "Ru", "Ru", "Ru", "Ru"], "cell": [[5.402, 0.0, 0.0], [2.701, 4.678269, 0.0], [0.0, 0.0, 12.771]], "positions": [[0.0, 0.0, 0.0], [6.7525, 3.898558, 2.1285], [1.3505, 2.339135, 0.0], [5.402, 1.559423, 2.1285], [2.701, 0.0, 0.0], [4.0515, 3.898558, 2.1285], [4.0515, 2.339135, 0.0], [2.701, 1.559423, 2.1285], [0.0, 0.0, 4.257], [6.7525, 3.898558, 6.3855], [1.3505, 2.339135, 4.257], [5.402, 1.559423, 6.3855], [2.701, 0.0, 4.257], [4.0515, 3.898558, 6.3855], [4.0515, 2.339135, 4.257], [2.701, 1.559423, 6.3855], [0.0, 0.0, 8.514], [6.7525, 3.898558, 10.6425], [1.3505, 2.339135, 8.514], [5.402, 1.559423, 10.6425], [2.701, 0.0, 8.514], [4.0515, 3.898558, 10.6425], [4.0515, 2.339135, 8.514], [2.701, 1.559423, 10.6425]]}, "relaxed_by_dft_angstrom": {"symbols": ["Cr", "Ru", "Ru", "Ru", "Ru", "Ru", "Ru", "Ru", "Ru", "Ru", "Ru", "Ru", "Ru", "Ru", "Ru", "Ru", "Ru", "Ru", "Ru", "Ru", "Ru", "Ru", "Ru", "Ru"], "cell": [[5.402, 0.0, 0.0], [2.701, 4.678269, 0.0], [0.0, 0.0, 12.771]], "positions": [[0.0, 0.0, -0.0], [6.75769, 3.901554, 2.124686], [1.359056, 2.334195, -0.0], [5.402, 1.553431, 2.124686], [2.701, 0.00988, -0.0], [4.04631, 3.901554, 2.124686], [4.042944, 2.334195, -0.0], [2.701, 1.559423, 2.120221], [0.0, 0.0, 4.250719], [6.754836, 3.899906, 6.3855], [1.354395, 2.336886, 4.259593], [5.402, 1.556726, 6.3855], [2.701, 0.004498, 4.259593], [4.049164, 3.899906, 6.3855], [4.047605, 2.336886, 4.259593], [2.701, 1.559423, 6.3855], [0.0, 0.0, 8.520281], [6.75769, 3.901554, 10.646314], [1.354395, 2.336886, 8.511407], [5.402, 1.553431, 10.646314], [2.701, 0.004498, 8.511407], [4.04631, 3.901554, 10.646314], [4.047605, 2.336886, 8.511407], [2.701, 1.559423, 10.650779]]}}, {"cell": "close-packed stack, one Cr in layer 1 from a fault", "dft_version": "0.2.0", "k_mesh": [17, 17, 6], "energy_eV": -138867.79011465725, "stress_GPa": [[0.0817, 0.0058, -0.0269], [0.0058, 0.0884, 0.0155], [-0.0269, 0.0155, -5.4259]], "total_site_moment_bohr_magnetons": 0.82, "start_made_by": "the ideal lattice", "start_angstrom": {"symbols": ["Cr", "Ru", "Ru", "Ru", "Ru", "Ru", "Ru", "Ru", "Ru", "Ru", "Ru", "Ru", "Ru", "Ru", "Ru", "Ru", "Ru", "Ru", "Ru", "Ru", "Ru", "Ru", "Ru", "Ru"], "cell": [[5.402, 0.0, 0.0], [2.701, 4.678269, 0.0], [-1.3505, 0.779712, 12.771]], "positions": [[0.0, 0.0, 0.0], [6.7525, 3.898558, 2.1285], [1.3505, 2.339135, 0.0], [5.402, 1.559423, 2.1285], [2.701, 0.0, 0.0], [4.0515, 3.898558, 2.1285], [4.0515, 2.339135, 0.0], [2.701, 1.559423, 2.1285], [2.701, 4.678269, 4.257], [1.3505, 3.898558, 6.3855], [1.3505, 2.339135, 4.257], [0.0, 1.559423, 6.3855], [5.402, 4.678269, 4.257], [4.0515, 3.898558, 6.3855], [4.0515, 2.339135, 4.257], [2.701, 1.559423, 6.3855], [2.701, 4.678269, 8.514], [1.3505, 3.898558, 10.6425], [1.3505, 2.339135, 8.514], [-0.0, 1.559423, 10.6425], [5.402, 4.678269, 8.514], [4.0515, 3.898558, 10.6425], [4.0515, 2.339135, 8.514], [2.701, 1.559423, 10.6425]]}, "relaxed_by_dft_angstrom": {"symbols": ["Cr", "Ru", "Ru", "Ru", "Ru", "Ru", "Ru", "Ru", "Ru", "Ru", "Ru", "Ru", "Ru", "Ru", "Ru", "Ru", "Ru", "Ru", "Ru", "Ru", "Ru", "Ru", "Ru", "Ru"], "cell": [[5.402, 0.0, 0.0], [2.701, 4.678269, 0.0], [-1.3505, 0.779712, 12.771]], "positions": [[0.001422, -0.000821, 0.03317], [6.759317, 3.902016, 2.157722], [1.342778, 2.343593, 0.039305], [5.402413, 1.55179, 2.157722], [2.70101, -0.009525, 0.039234], [4.045505, 3.902019, 2.157724], [4.059753, 2.343888, 0.039234], [2.701208, 1.559303, 2.13682], [2.701492, 4.677985, 4.251403], [1.351606, 3.900999, 6.39168], [1.352384, 2.338047, 4.262175], [-0.001561, 1.557244, 6.39168], [5.401718, 4.679838, 4.258954], [4.050523, 3.899122, 6.393825], [4.050001, 2.338594, 4.258954], [2.702859, 1.55835, 6.377452], [2.70148, 4.677992, 8.482209], [1.346863, 3.886407, 10.601604], [1.350962, 2.338868, 8.486852], [0.008705, 1.568648, 10.601604], [5.40122, 4.679107, 8.487459], [4.054466, 3.896846, 10.618741], [4.050385, 2.339392, 8.487459], [2.689492, 1.566068, 10.597021]]}}, {"cell": "close-packed stack, one Cr in layer 2 from a fault", "dft_version": "0.2.0", "k_mesh": [17, 17, 6], "energy_eV": -138867.7078938148, "stress_GPa": [[0.6007, -0.0051, -0.0135], [-0.0051, 0.5948, 0.0078], [-0.0135, 0.0078, -4.9195]], "total_site_moment_bohr_magnetons": 0.71, "start_made_by": "the ideal lattice", "start_angstrom": {"symbols": ["Ru", "Cr", "Ru", "Ru", "Ru", "Ru", "Ru", "Ru", "Ru", "Ru", "Ru", "Ru", "Ru", "Ru", "Ru", "Ru", "Ru", "Ru", "Ru", "Ru", "Ru", "Ru", "Ru", "Ru"], "cell": [[5.402, 0.0, 0.0], [2.701, 4.678269, 0.0], [-1.3505, 0.779712, 12.771]], "positions": [[0.0, 0.0, 0.0], [6.7525, 3.898558, 2.1285], [1.3505, 2.339135, 0.0], [5.402, 1.559423, 2.1285], [2.701, 0.0, 0.0], [4.0515, 3.898558, 2.1285], [4.0515, 2.339135, 0.0], [2.701, 1.559423, 2.1285], [2.701, 4.678269, 4.257], [1.3505, 3.898558, 6.3855], [1.3505, 2.339135, 4.257], [0.0, 1.559423, 6.3855], [5.402, 4.678269, 4.257], [4.0515, 3.898558, 6.3855], [4.0515, 2.339135, 4.257], [2.701, 1.559423, 6.3855], [2.701, 4.678269, 8.514], [1.3505, 3.898558, 10.6425], [1.3505, 2.339135, 8.514], [-0.0, 1.559423, 10.6425], [5.402, 4.678269, 8.514], [4.0515, 3.898558, 10.6425], [4.0515, 2.339135, 8.514], [2.701, 1.559423, 10.6425]]}, "relaxed_by_dft_angstrom": {"symbols": ["Ru", "Cr", "Ru", "Ru", "Ru", "Ru", "Ru", "Ru", "Ru", "Ru", "Ru", "Ru", "Ru", "Ru", "Ru", "Ru", "Ru", "Ru", "Ru", "Ru", "Ru", "Ru", "Ru", "Ru"], "cell": [[5.402, 0.0, 0.0], [2.701, 4.678269, 0.0], [-1.3505, 0.779712, 12.771]], "positions": [[-0.0072, -0.000142, 0.050853], [6.752499, 3.898558, 2.150797], [1.347023, 2.345441, 0.050853], [5.392878, 1.56469, 2.154018], [2.708022, -0.004054, 0.049072], [4.051624, 3.887788, 2.154572], [4.055498, 2.336826, 0.046393], [2.710388, 1.5647, 2.154572], [2.694597, 4.674942, 4.248341], [1.350917, 3.898317, 6.375913], [1.35018, 2.346343, 4.248341], [-0.002386, 1.560801, 6.392019], [5.407613, 4.675028, 4.248753], [4.051481, 3.895876, 6.392677], [4.051039, 2.339401, 4.249898], [2.703313, 1.560781, 6.392677], [2.698975, 4.67816, 8.489036], [1.349609, 3.899072, 10.591947], [1.349582, 2.340943, 8.489036], [0.002056, 1.558236, 10.610062], [5.403691, 4.677293, 8.488759], [4.053324, 3.901967, 10.599815], [4.052317, 2.338663, 8.481781], [2.69896, 1.55614, 10.599815]]}}, {"cell": "close-packed stack, one Cr in layer 3 from a fault", "dft_version": "0.2.0", "k_mesh": [17, 17, 6], "energy_eV": -138867.65792409724, "stress_GPa": [[0.7253, -0.0087, 0.0009], [-0.0087, 0.7152, -0.0005], [0.0009, -0.0005, -5.0299]], "total_site_moment_bohr_magnetons": 0.62, "start_made_by": "the ideal lattice", "start_angstrom": {"symbols": ["Ru", "Ru", "Ru", "Ru", "Ru", "Ru", "Ru", "Ru", "Cr", "Ru", "Ru", "Ru", "Ru", "Ru", "Ru", "Ru", "Ru", "Ru", "Ru", "Ru", "Ru", "Ru", "Ru", "Ru"], "cell": [[5.402, 0.0, 0.0], [2.701, 4.678269, 0.0], [-1.3505, 0.779712, 12.771]], "positions": [[0.0, 0.0, 0.0], [6.7525, 3.898558, 2.1285], [1.3505, 2.339135, 0.0], [5.402, 1.559423, 2.1285], [2.701, 0.0, 0.0], [4.0515, 3.898558, 2.1285], [4.0515, 2.339135, 0.0], [2.701, 1.559423, 2.1285], [2.701, 4.678269, 4.257], [1.3505, 3.898558, 6.3855], [1.3505, 2.339135, 4.257], [0.0, 1.559423, 6.3855], [5.402, 4.678269, 4.257], [4.0515, 3.898558, 6.3855], [4.0515, 2.339135, 4.257], [2.701, 1.559423, 6.3855], [2.701, 4.678269, 8.514], [1.3505, 3.898558, 10.6425], [1.3505, 2.339135, 8.514], [-0.0, 1.559423, 10.6425], [5.402, 4.678269, 8.514], [4.0515, 3.898558, 10.6425], [4.0515, 2.339135, 8.514], [2.701, 1.559423, 10.6425]]}, "relaxed_by_dft_angstrom": {"symbols": ["Ru", "Ru", "Ru", "Ru", "Ru", "Ru", "Ru", "Ru", "Cr", "Ru", "Ru", "Ru", "Ru", "Ru", "Ru", "Ru", "Ru", "Ru", "Ru", "Ru", "Ru", "Ru", "Ru", "Ru"], "cell": [[5.402, 0.0, 0.0], [2.701, 4.678269, 0.0], [-1.3505, 0.779712, 12.771]], "positions": [[0.003092, -0.001785, 0.058791], [6.758422, 3.902688, 2.164068], [1.346786, 2.341279, 0.038214], [5.401384, 1.55223, 2.164068], [2.69845, -0.005412, 0.038835], [4.046114, 3.901667, 2.162076], [4.054912, 2.344048, 0.038835], [2.701404, 1.55919, 2.163293], [2.701027, 4.678254, 4.240143], [1.358401, 3.903778, 6.382077], [1.359609, 2.333876, 4.256632], [-0.00057, 1.549971, 6.382077], [5.401582, 4.688914, 4.256529], [4.042955, 3.903491, 6.381175], [4.042072, 2.334174, 4.256529], [2.701621, 1.559065, 6.384886], [2.700747, 4.678415, 8.481056], [1.348537, 3.892249, 10.602693], [1.351996, 2.338271, 8.487721], [0.004482, 1.564278, 10.602693], [5.402121, 4.680279, 8.486115], [4.05414, 3.897034, 10.605028], [4.04982, 2.338025, 8.486115], [2.696892, 1.561795, 10.590352]]}}], "run_times": ["r²SCAN lattice constants in the DFT code (2 atoms): 54 s on 16 vCPUs (Intel Xeon).", "r²SCAN equation of state in the DFT code (2 atoms): 19 s on 16 vCPUs (AMD EPYC).", "vibrations with the learned potential PET-OMat (96 atoms): 56 s on 16 vCPUs (AMD EPYC).", "search for sites, and vibrations, with the learned potential PET-OMat (96 atoms): 98 s on 16 vCPUs (AMD EPYC).", "r²SCAN relaxation, 3 runs (24 to 96 atoms): 39 to 283 s each on 16 vCPUs (AMD EPYC, Intel Xeon).", "r²SCAN relaxation, 5 runs (24 to 96 atoms): 171 to 1,064 s each on 60 vCPUs (AMD EPYC).", "search for states of lower symmetry with the learned potential PET-OMat (24 atoms): 17 s on 16 vCPUs (AMD EPYC)."]}